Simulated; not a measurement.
{"formula": "CuWO4", "space_group": "P-1", "property": "the elastic constants, and the bulk, shear and Young's moduli, in a hybrid", "method": {"name": "small strains in a hybrid, starting from the crystal as relaxed in PBE0", "program": "dft", "run_in": "PBE0", "as_run": ["The DFT code strained the relaxed crystal in PBE0. Its stresses aren't corrected for its coarse k-mesh, since we make no such correction for a magnetic insulator."], "by_quantity": ["bulk modulus: PBE0, Hill's mean"], "in_general": "The crystal is strained slightly along each independent direction, in the hybrid that relaxed it and its own magnetic order. Each cell's atoms are relaxed on a coarse k-mesh, and r²SCAN's change of stress on a fine one corrects for that, except in a magnetic or correlated insulator, or where a strain nearly closes r²SCAN's gap. The moduli are Hill's means at 0 K. The DFT code relaxes the crystal and each strained cell's atoms, and gives the stresses. Our own scripts combine them and fit the constants."}, "notes": ["The DFT code strained the relaxed crystal in PBE0. Its stresses aren't corrected for its coarse k-mesh, since we make no such correction for a magnetic insulator."], "caution": "Some of these results are doubtful; see the notes after them.", "values": {"bulk_modulus_in_GPa": 102, "shear_modulus_in_GPa": 54, "Young's_modulus_in_GPa": 137}, "structure": {"cell": {"a": 4.787, "b": 4.874, "c": 5.937, "alpha": 87.57, "beta": 80.6, "gamma": 86.32}, "sites": [["Cu", "2i", 0.0072, 0.2469, 0.3444], ["W", "2i", 0.477, 0.2569, 0.8304], ["O", "2i", 0.2332, 0.8998, 0.3783], ["O", "2i", 0.2543, 0.4315, 0.6568], ["O", "2i", 0.288, 0.9531, 0.9142], ["O", "2i", 0.2891, 0.4299, 0.1222]], "relaxed_in": "PBE0", "starting_structure": "a measured one from the Crystallography Open Database"}, "notes_on_the_results": {"notes": ["Elastic constants in GPa (atoms relaxed under strains of about 1%, x along a and y in the plane of a and b): C₁₁ = 182, C₁₂ = 102, C₁₃ = 99.3, C₂₂ = 278, C₂₃ = 106, C₃₃ = 186, C₄₄ = 79.0, C₅₅ = 57.7, C₆₆ = 72.8, C₁₄ = −9.6, C₁₅ = −60.1, C₁₆ = −42.1, C₂₄ = −23.1, C₂₅ = −23.1, C₂₆ = −59.4, C₃₄ = −35.4, C₃₅ = −54.9, C₃₆ = −12.7, C₄₅ = 3.5, C₄₆ = −0.2, C₅₆ = −4.0.", "A polycrystal, by Hill's mean: bulk modulus 102 GPa, shear modulus 53.9 GPa, Young's modulus 137 GPa, Poisson's ratio 0.27. The crystal is so anisotropic that the mean is only a rough guide, since Reuss's and Voigt's bounds put the bulk modulus between 63.2 and 140 GPa and the shear modulus between 43.3 and 64.6 GPa."]}, "run_times": {"this_calculation": ["PBE0 relaxation in a fixed cell for the elastic constants, 13 runs (24 atoms, 24 k-points, spin-polarised): from 69 s to 3.6 min (both of those: 6 steps) on 16 vCPUs, summing to 22 min."]}}